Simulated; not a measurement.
{"formula": "Hf3Pd2AuAl3", "space_group": "P-62m", "property": "electric field gradients and quadrupole couplings", "method": {"name": "r²SCAN", "program": "our DFT code", "known_error": "These runs use's own PAW data, which differ from the ground state's."}, "notes": ["The gradients are for atoms at rest. Vzz is the tensor's principal value of largest size. A coupling is the size of eQVzz/h, for the isotope's tabulated quadrupole moment Q (Stone, IAEA, INDC(NDS)-0833, 2021).", "Spin–orbit coupling is left out, which can move the gradients at and beside Hf and Au. In our tests it moved some heavy elements' by next to nothing, and Bi's in Bi₂Se₃ by over half."], "caution": "Some of these results are doubtful; see the notes after them.", "values": {"sites": {"Hf": {"Vzz_1e21_V_per_m2": -18.9, "asymmetry": 0.88, "isotope": "177Hf", "quadrupole_coupling_size_MHz": 1542, "highest_NQR_line_MHz": 303}, "Pd": {"Vzz_1e21_V_per_m2": 1.32, "asymmetry": 0.0, "isotope": "105Pd", "quadrupole_coupling_size_MHz": 21.1, "highest_NQR_line_MHz": 6.32}, "Au": {"Vzz_1e21_V_per_m2": -10.1, "asymmetry": 0.0, "Vzz_axis": "along c", "isotope": "197Au", "quadrupole_coupling_size_MHz": 134, "highest_NQR_line_MHz": 66.9}, "Al": {"Vzz_1e21_V_per_m2": -1.03, "asymmetry": 0.2, "isotope": "27Al", "quadrupole_coupling_size_MHz": 3.64, "highest_NQR_line_MHz": 1.08}}}, "structure": {"cell": {"a": 6.802, "c": 3.967}, "sites": [["Hf", "3f", 0.4211, 0, 0], ["Pd", "2d", "1/3", "2/3", 0.5], ["Au", "1a", 0, 0, 0], ["Al", "3g", 0.7476, 0, 0.5]], "relaxed_in": "r²SCAN", "starting_structure": "a calculated one from the Open Quantum Materials Database"}, "ground_state": {"method": "r²SCAN", "program": "our DFT code", "energy_above_hull_meV_per_atom": 61, "magnetic_order": "none"}, "notes_on_the_results": {"notes": ["By Löwdin's projections in our DFT code, Au's d orbitals hold 9.46 electrons, and dxy + dx²−y² − (dxz + dyz)/2 − dz² is −0.01, with z along the axis of Vzz. These counts move charge from anions to cations, so they compare only between sites with like neighbours, and to about 0.03 electron. A positive imbalance makes Vzz more positive, but uneven p orbitals, which aren't counted, often outweigh it.", "The gradient at Pd is what is left of large parts that cancel. In our repeats of gradients over 0.3 × 10²¹ V/m² that passed our other checks, our DFT code's and VASP's sizes differed by over a quarter at 3 of 36 sites of Pd.", "The gradient at Au is less sure than the known error says. Those of linear gold(I) were 11 to 38% too small, and those of square-planar gold(III) up to 1.9 mm/s off, most of all where the measured one is near zero.", "At Hf, Pd and Al, a coarser mesh of k-points may change the gradient by up to a quarter, or by 0.04 × 10²¹ V/m² where it is small.", "Where the asymmetry is near 1, Vzz's sign and axis say little."]}, "run_times": {"this_property": ["Our DFT code, r²SCAN single point with electric field gradients (9 atoms, 3,024 k-points): 61 s on 4 vCPUs (Intel Xeon).", "Our DFT code, r²SCAN single point with electric field gradients on a coarser k-mesh as a check (9 atoms, 1,600 k-points): 47 s on 4 vCPUs (Intel Xeon).", "Our DFT code, r²SCAN single point (9 atoms, 832 k-points): 36 s on 4 vCPUs (AMD EPYC).", "Together these used 9.6 vCPU-minutes."]}}